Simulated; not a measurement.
{"series": "Zr on the Si site of amorphous SiO₂ in a stack of Hf₀.₅Zr₀.₅O₂/SiO₂ on Si(001), by its depth at interface 3, the second interface of SiO₂ with Hf₀.₅Zr₀.₅O₂", "what_changes": "its depth, and with it the local bonds and strain, and the potential of any built-in field, which in a glass is an accident of this small cell", "about": "These values are gathered from the members' own records, and the series may have further members that aren't given here. A pair of members is compared in the methods that have both. The methods disagree on it if two put it in opposite orders, each by more than any stated margin, and it's otherwise too close to tell if one is within that margin. Signs are counted likewise. A percentage is null where the mean size is within the margin. Agreement between methods doesn't show that they're right.", "quantities": [{"quantity": "the formation energy of charge 0, in eV, with atoms exchanged with their elements", "methods_and_checks": ["Plane-wave PAW DFT, with waves that fade out about a cutoff of 510 eV and end at 561, the one k-point (¼, ¼, ¼) and 0.01 eV of Gaussian smearing. The meta-GGA r²SCAN and the screened hybrid HSE06 each relaxed all the atoms, at a fixed lattice. Each cell is a periodic stack of 200 to 350 atoms or so, and a charge's images are corrected for in a model of layered dielectrics. Each charge has the lowest form that a search found near that site with the charge kept at the defect. Where a level lies outside the stack's gap, one of its charges is only metastable, and may lie several eV over a form that gives its carrier to the bands. A layer's band edges are calculated apart, in the same functional on a k-mesh, and lined up by the potential at its inner atoms. They are the bulk material's, and lack a thin layer's confinement, though a monolayer's are those of the lone sheet. A crystal's have r²SCAN's shift from spin–orbit coupling, which nothing else has, and a glass's lie in the tails of its bands. Against 10 measured levels of dangling bonds at Si and SiC under SiO₂, HSE06 was 0.58 eV off on average (28% of the gap). That failed our check, as it did no better between like cases than predicting no change. On Si its +1/0 levels were on average 0.31 eV too low (28%), and its 0/−1 levels 0.13 eV too high (12%). On SiC those of a C adatom over a second-layer C, which may not be the measured centre, were 2.01 eV too high (62%). Against 46 measured levels of main-group defects in bulk crystals, placed in the middle of such stacks' channels, HSE06 gave a value for 43, and was 0.13 eV off on average (7% of the gap). That missed our marks, but beat predicting no change between like cases. Against 24 measured levels of transition metals placed likewise, HSE06 was 0.18 eV off on average (13% of the gap). That passed our check. Against 9 measured levels in insulators, which are less surely assigned, HSE06 gave a value for 7, and was 0.54 eV off on average (8% of the insulator's calculated gap), mostly too low. That missed our marks, but beat predicting no change between like cases. Against 36 measured valence offsets at insulators, HSE06 was 0.73 eV off on average (36% of their size), mostly too low. That missed our marks, but beat predicting no change between like cases. HSE06's isotropic hyperfine couplings were a median of 22% from 9 measured ones. That missed our marks, but beat predicting no change between like cases."], "members": [{"member": "0.6 Å into the amorphous Hf₀.₅Zr₀.₅O₂ from interface 3, the second interface of SiO₂ with Hf₀.₅Zr₀.₅O₂ (at Si166, which was bonded to four O)", "HSE06": -0.52, "HISS": -0.49, "r²SCAN": -0.6}, {"member": "0.4 Å into the amorphous SiO₂ from interface 3, the second interface of SiO₂ with Hf₀.₅Zr₀.₅O₂ (at Si181, which was bonded to four O)", "HSE06": -1.06, "HISS": -1.16, "r²SCAN": -1.04}, {"member": "0.8 Å into the amorphous SiO₂ from interface 3, the second interface of SiO₂ with Hf₀.₅Zr₀.₅O₂ (at Si211, which was bonded to four O)", "HSE06": -0.3, "HISS": -0.28, "r²SCAN": -0.31}, {"member": "2.5 Å into the amorphous SiO₂ from interface 4, the lower (001) face of Si under SiO₂ (at Si154, which was bonded to four O)", "HSE06": -1.25, "HISS": -1.23, "r²SCAN": -1.31}], "agreement": {"margin": 0.05, "all methods": {"on_each_member's_sign": {"agree": 4, "disagree": 0}, "on_each_pair's_order": {"agree": 6, "disagree": 0}}, "HISS against HSE06": {"on_each_member's_sign": {"agree": 4, "disagree": 0}, "on_each_pair's_order": {"agree": 6, "disagree": 0}, "mean_difference": -0.0075, "mean_absolute_difference_as_percent_of_the_mean_size": 5.4, "mean_absolute_difference_in_changes_between_members_as_percent_of_their_mean_size": 11.5}, "r²SCAN against HSE06": {"on_each_member's_sign": {"agree": 4, "disagree": 0}, "on_each_pair's_order": {"agree": 6, "disagree": 0}, "mean_difference": -0.0325, "mean_absolute_difference_as_percent_of_the_mean_size": 5.4, "mean_absolute_difference_in_changes_between_members_as_percent_of_their_mean_size": 10.3}}}]}